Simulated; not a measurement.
{"formula": "Al2AsP", "space_group": "P-4m2", "property": "refractive index and optical absorption", "method": {"name": "r²SCAN by independent particles, moved to HSE06's gap, without excitons, local fields, phonons or spin–orbit coupling", "program": "dft", "known_error": "In our tests on 54 crystals with direct gaps over 1.2 eV, it missed the refractive index measured below the gap by 3% on average, while Abbe numbers were about a quarter too high, and absorption near the edge was often only half the measured."}, "notes": ["The onsets share the error of HSE06's gap. In our tests on 150 semiconductors to which it gave 1 to 4 eV, HSE06 missed the measured gap by 0.3 eV on average, and was up to about 1 eV too narrow in ionic ones.", "The remaining notes are on the crystal's structure and ground state.", "The gap in r²SCAN is typically 20 to 30% too narrow, by our tests."], "caution": "Some of these results are doubtful; see the notes after them.", "structure": {"cell": {"a": 3.943, "c": 5.578}, "sites": [["Al", "2g", 0, 0.5, 0.2581], ["As", "1a", 0, 0, 0], ["P", "1c", 0.5, 0.5, 0.5]], "relaxed_in": "r²SCAN", "starting_structure": "a calculated one, made by putting other elements into a structure from the Materials Project or the Crystallography Open Database and relaxing it with the learned potential PET-OMat"}, "values": {"refractive_index_at_long_wavelengths": 2.76, "electronic_permittivity": 7.63, "refractive_index_at_589_nm": 2.97, "birefringence_at_long_wavelengths": 0.005, "birefringence_at_589_nm": 0.007, "abbe_number": null, "onset_of_direct_absorption_at_1_per_μm_eV": 3.59, "onset_above_band_gap_eV": 1.68, "onset_of_direct_absorption_at_10_per_μm_eV": 3.97, "direct_absorption_at_589_nm_per_μm": 0, "efficiency_of_an_ideal_solar_cell_0.5_μm_thick_by_direct_absorption_percent": 1.4}, "ground_state": {"method": "r²SCAN", "program": "dft", "energy_above_hull_meV_per_atom": 7, "magnetic_order": "none"}, "notes_on_the_results": {"notes": ["Every transition is moved up by 0.31 eV, which makes the least direct gap 2.13 eV, as in HSE06. The band gap in HSE06 is 1.91 eV, and without phonons nothing is absorbed between the two.", "The transition across r²SCAN's least direct gap, at Γ, is weak: its Kane energy 2|p|²/m is 0.01 eV, as a mean over polarisations (0.02 across c and 0.00 along c). That is summed over the 2 transitions within about 0.03 eV of the lowest. The first transition at that point whose mean Kane energy is 1 eV or more lies 1.43 eV higher.", "Direct absorption that is under 1 per μm, but can still matter in a thick piece, begins at the least direct gap of 2.13 eV.", "The polarisations' onsets lie close together: their spread, from where one reaches 1 per μm to where all do, is 0.04 eV.", "Up to 9 eV, the mean ε₂, smoothed, has a peak of 32 at 5.1 eV.", "The mean index rises by 0.1688 from 656 to 486 nm, for an Abbe number of 11.7, which doesn't count, since the crystal absorbs at or near those wavelengths.", "Sunlight (AM1.5G) offers 16.6 mA/cm² above the band gap of 1.91 eV, of which a film 500 nm thick on a mirror, with no reflection at its front, absorbs 1.0 by direct transitions. With only the radiative loss of a perfect absorber with that gap, a film's efficiency would be 1.4%.", "Spin–orbit coupling, which is left out, narrows the band gap by 0.06 eV, and may move the onsets by as much. The absorption at 589 nm could then be much stronger."]}, "run_times": {"this_property": ["HSE06 single point (4 atoms, 108 k-points): 5 s on 16 vCPUs (AMD EPYC).", "r²SCAN single point with independent-particle optics, 2 runs (4 atoms, 245 k-points): 7 s (1 k-point for the optics, 8 empty bands) and 18 s (18 empty bands) on 4 vCPUs.", "Together these used 3.0 vCPU-minutes."]}}